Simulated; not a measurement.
{"formula": "Rh2TaSi", "space_group": "Cmcm", "property": "relaxed structure and formation energy", "method": {"name": "r²SCAN", "program": "dft", "known_error": "On alloys and other crystals with few anions or none in our tests, it missed measured formation enthalpies by 0.05 eV per atom and volumes by 1.5% on average. Its competing phases and elements may have used any of our builds. Put on one zero, their energies agreed within 0.13 meV per atom in nine of ten, but about one magnetic run in fifty ended in another state."}, "notes": ["A learned potential took the relaxation's first steps, and DFT finished it. No distortion of lower symmetry was looked for, except any that an order of spins or orbitals brings, so the crystal may be unstable against one.", "The values with spin–orbit coupling rest on a further run, with no atom moved. All the others leave it out.", "The hull is built from a list of measured and predicted phases of these elements, in the same method. Most of those were relaxed by a learned potential and then loosely by DFT, which in a few left the potential's cell as it was.", "In our tests the cohesive energies of 22 transition metals missed by 0.4 eV per atom on average, and a compound carries its elements' errors in proportion.", "The states at the Fermi level are averaged over about 0.1 eV.", "The formation energy is relative to fcc Rh, bcc Ta and diamond Si.", "Our list of phases has no other structure of this formula, so none was compared."], "structure": {"cell": {"a": 3.589, "b": 9.439, "c": 6.802}, "sites": [["Rh", "8f", 0, 0.1371, 0.047], ["Ta", "4c", 0, 0.4453, 0.25], ["Si", "4c", 0, 0.7283, 0.25]], "relaxed_in": "r²SCAN", "before_relaxation": {"source": "a calculated one from the Alexandria database", "space_group": "Cmcm", "cell": {"a": 3.602, "b": 9.536, "c": 6.864}, "sites": [["Rh", "8f", 0, 0.1366, 0.0474], ["Ta", "4c", 0, 0.4465, 0.25], ["Si", "4c", 0, 0.7288, 0.25]]}}, "values": {"formation_energy_eV_per_atom": -0.771, "energy_above_hull_meV_per_atom": 44, "cohesive_energy_eV_per_atom": 6.65, "band_gap_eV": 0.0, "states_at_fermi_level_per_eV_per_atom": 0.35, "unenhanced_sommerfeld_coefficient_mJ_per_K2_per_mol_of_atoms": 0.83, "density_g_per_cm3": 11.96, "volume_Å3_per_atom": 14.4, "magnetic_order": "none", "formation_energy_with_spin_orbit_eV_per_atom": -0.769, "band_gap_with_spin_orbit_eV": 0.0, "states_at_fermi_level_with_spin_orbit_per_eV_per_atom": 0.36, "dimensions_of_bonding": 3, "is_polar": false, "nearest_neighbours_Å": {"Rh–Si": 2.39, "Ta–Si": 2.67}, "neighbours": {"Rh": "3 Si (1 at 2.39 and 2 at 2.42 Å), 4 Rh (1 at 2.67, 1 at 2.76 and 2 at 2.86 Å) and 5 Ta (2 at 2.81, 2 at 2.90 and 1 at 3.22 Å)", "Ta": "3 Si (1 at 2.67 and 2 at 2.72 Å), 10 Rh (4 at 2.81, 4 at 2.90 and 2 at 3.22 Å) and 4 Ta (2 at 3.55 and 2 at 3.59 Å)", "Si": "6 Rh (2 at 2.39 and 4 at 2.42 Å) and 3 Ta (1 at 2.67 and 2 at 2.72 Å)"}, "shortest_distances_of_other_pairs_Å": {"Si–Si": 3.59}, "lowest_mixture_of_other_formulas": [{"formula": "TaRhSi", "space_group": "Pnma", "share_of_atoms": 0.536, "formation_energy_eV_per_atom": -0.89, "structure_is_from": "the Materials Project"}, {"formula": "TaRh3", "space_group": "Pm-3m", "share_of_atoms": 0.286, "formation_energy_eV_per_atom": -0.649, "structure_is_from": "the Materials Project"}, {"formula": "Rh3Si2", "space_group": "P-3m1", "share_of_atoms": 0.179, "formation_energy_eV_per_atom": -0.858, "structure_is_from": "the Materials Project"}], "energy_above_that_mixture_meV_per_atom": 44}, "notes_on_the_results": {"notes": ["No lower state came from starting with parallel spins."]}, "run_times": {"relaxation_and_ground_state": ["The learned potential PET-MAD, first guess at the structure, which DFT may not use (8 atoms): 16 s on 4 vCPUs (AMD EPYC).", "r²SCAN single point, 5 runs (8 atoms): from 10 s (288 k-points, light settings) to 22 s (800 k-points) on 4 vCPUs (Intel Xeon), summing to 86 s.", "r²SCAN relaxation (8 atoms, 384 k-points, 7 steps): 14 s on 16 vCPUs (AMD EPYC).", "r²SCAN single point with band energies (8 atoms, 432 k-points, bands at 330 k-points): 10 s on 16 vCPUs (Intel Xeon).", "r²SCAN single point with density of states (8 atoms, 162 k-points, 1,296-point k-mesh for the density of states): 15 s on 4 vCPUs (Intel Xeon).", "r²SCAN+SOC single point with density of states (8 atoms, 162 k-points, 1,296-point k-mesh for the density of states): 12 s on 16 vCPUs (AMD EPYC).", "Together these used 17 vCPU-minutes."]}}